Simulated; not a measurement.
{"series": "Wet etching by HCl, with 3 further water molecules: Si(SiH₃)–SiH₃, with H or OH on the centre", "what_changes": "the number of OH groups on the centre", "about": "These values are gathered from the members' own records, and the series may have further members that aren't given here. A pair of members is compared in the methods that have both. The methods disagree on it if two put it in opposite orders, each by more than any stated margin, and it's otherwise too close to tell if one is within that margin. Signs are counted likewise. A percentage is null where the mean size is within the margin. Agreement between methods doesn't show that they're right.", "quantities": [{"quantity": "the free-energy barrier at 25 °C, in kJ/mol, as the largest rise from the separate reactants, their complex or an intermediate", "methods_and_checks": ["Each cluster is a free molecule, whose name gives the bond that breaks after a dash, or as atoms 1 and 2 of its SMILES, and one step's rate isn't a film's etch rate. The functionals' values are def2-TZVPD single points by PySCF 2.15.1, in SMD water unless another continuum is named, on B3LYP-D4's structures, which a learned potential proposed, and with B3LYP-D4's vibrations. Any CCSD(T) is Psi4 1.11's DLPNO, with MP2's correction to the basis limit and ωB97M-V's solvation. The separate reactants are the cluster alone, and the etchant with its waters, each at 1 mol/L but for water, which is pure. Every method's barrier is along the path whose top is the lowest found by ωB97M-V, though it may start from a minimum beside that path, and every method's highest free energy is on that same path, which needn't be the lowest by the other methods. These calculations missed their check against measurements. ωB97M-V's barriers are 13 kJ/mol (17%) off on average for molecules in water, and order 49 of 53 clearly different pairs rightly, but its differences are about as far off as the measured ones are large. Against films' etch rates it's 27 kJ/mol (30%) off for Si, Ge and their compounds, and 44 (54%) too low for metals' oxides. It orders only 24 of 35 clear pairs of films rightly, and wrongly makes nitride faster than silica in dilute HF, and Ge slower than Si in H₂O₂.", "The etchant's parts start together, and the cost of bringing them together from a dilute bath is left out."], "members": [{"member": "SiH₂(SiH₃)–SiH₃", "note": "Direct. Its zero leaves out the coming together of Cl⁻ and H₃O⁺ from a dilute bath, whose free energy is +22 kJ/mol by ωB97M-V at 1 mol/L, from three waters round each.", "ωB97M-V": 126.4, "PBE0-D3(BJ)": 130.8, "r²SCAN-D4": 133.0, "LC-ωPBE-D3(BJ)": 135.0, "CCSD(T)": 135.2, "ωB97M-V in C-PCM": 131.1}, {"member": "Si(SiH₃)(OH)₂–SiH₃", "note": "Direct. Its zero leaves out the coming together of Cl⁻ and H₃O⁺ from a dilute bath, whose free energy is +22 kJ/mol by ωB97M-V at 1 mol/L, from three waters round each.", "ωB97M-V": 106.4, "PBE0-D3(BJ)": 108.1, "r²SCAN-D4": 110.4, "LC-ωPBE-D3(BJ)": 119.4, "CCSD(T)": 115.4, "ωB97M-V in C-PCM": 112.9}], "agreement": {"margin": 4.0, "all methods": {"on_each_member's_sign": {"agree": 2, "disagree": 0}, "on_each_pair's_order": {"agree": 1, "disagree": 0}}, "PBE0-D3(BJ) against ωB97M-V": {"on_each_member's_sign": {"agree": 2, "disagree": 0}, "on_each_pair's_order": {"agree": 1, "disagree": 0}, "mean_difference": 3.05, "mean_absolute_difference_as_percent_of_the_mean_size": 2.6, "mean_absolute_difference_in_changes_between_members_as_percent_of_their_mean_size": 13.5}, "r²SCAN-D4 against ωB97M-V": {"on_each_member's_sign": {"agree": 2, "disagree": 0}, "on_each_pair's_order": {"agree": 1, "disagree": 0}, "mean_difference": 5.3, "mean_absolute_difference_as_percent_of_the_mean_size": 4.6, "mean_absolute_difference_in_changes_between_members_as_percent_of_their_mean_size": 13.0}, "LC-ωPBE-D3(BJ) against ωB97M-V": {"on_each_member's_sign": {"agree": 2, "disagree": 0}, "on_each_pair's_order": {"agree": 1, "disagree": 0}, "mean_difference": 10.8, "mean_absolute_difference_as_percent_of_the_mean_size": 9.3, "mean_absolute_difference_in_changes_between_members_as_percent_of_their_mean_size": 22.0}, "CCSD(T) against ωB97M-V": {"on_each_member's_sign": {"agree": 2, "disagree": 0}, "on_each_pair's_order": {"agree": 1, "disagree": 0}, "mean_difference": 8.9, "mean_absolute_difference_as_percent_of_the_mean_size": 7.6, "mean_absolute_difference_in_changes_between_members_as_percent_of_their_mean_size": 1.0}, "ωB97M-V in C-PCM against ωB97M-V": {"on_each_member's_sign": {"agree": 2, "disagree": 0}, "on_each_pair's_order": {"agree": 1, "disagree": 0}, "mean_difference": 5.6, "mean_absolute_difference_as_percent_of_the_mean_size": 4.8, "mean_absolute_difference_in_changes_between_members_as_percent_of_their_mean_size": 9.0}}}, {"quantity": "the path's highest free energy above the separate reactants at 25 °C, in kJ/mol", "methods_and_checks": ["Each cluster is a free molecule, whose name gives the bond that breaks after a dash, or as atoms 1 and 2 of its SMILES, and one step's rate isn't a film's etch rate. The functionals' values are def2-TZVPD single points by PySCF 2.15.1, in SMD water unless another continuum is named, on B3LYP-D4's structures, which a learned potential proposed, and with B3LYP-D4's vibrations. Any CCSD(T) is Psi4 1.11's DLPNO, with MP2's correction to the basis limit and ωB97M-V's solvation. The separate reactants are the cluster alone, and the etchant with its waters, each at 1 mol/L but for water, which is pure. Every method's barrier is along the path whose top is the lowest found by ωB97M-V, though it may start from a minimum beside that path, and every method's highest free energy is on that same path, which needn't be the lowest by the other methods. These calculations missed their check against measurements. ωB97M-V's barriers are 13 kJ/mol (17%) off on average for molecules in water, and order 49 of 53 clearly different pairs rightly, but its differences are about as far off as the measured ones are large. Against films' etch rates it's 27 kJ/mol (30%) off for Si, Ge and their compounds, and 44 (54%) too low for metals' oxides. It orders only 24 of 35 clear pairs of films rightly, and wrongly makes nitride faster than silica in dilute HF, and Ge slower than Si in H₂O₂.", "The etchant's parts start together, and the cost of bringing them together from a dilute bath is left out."], "members": [{"member": "SiH₂(SiH₃)–SiH₃", "ωB97M-V": 126.4, "PBE0-D3(BJ)": 130.8, "r²SCAN-D4": 133.0, "LC-ωPBE-D3(BJ)": 135.0, "CCSD(T)": 135.2, "ωB97M-V in C-PCM": 131.1}, {"member": "Si(SiH₃)(OH)₂–SiH₃", "ωB97M-V": 106.4, "PBE0-D3(BJ)": 108.1, "r²SCAN-D4": 110.4, "LC-ωPBE-D3(BJ)": 119.4, "CCSD(T)": 115.4, "ωB97M-V in C-PCM": 112.9}], "agreement": {"margin": 4.0, "all methods": {"on_each_member's_sign": {"agree": 2, "disagree": 0}, "on_each_pair's_order": {"agree": 1, "disagree": 0}}, "PBE0-D3(BJ) against ωB97M-V": {"on_each_member's_sign": {"agree": 2, "disagree": 0}, "on_each_pair's_order": {"agree": 1, "disagree": 0}, "mean_difference": 3.05, "mean_absolute_difference_as_percent_of_the_mean_size": 2.6, "mean_absolute_difference_in_changes_between_members_as_percent_of_their_mean_size": 13.5}, "r²SCAN-D4 against ωB97M-V": {"on_each_member's_sign": {"agree": 2, "disagree": 0}, "on_each_pair's_order": {"agree": 1, "disagree": 0}, "mean_difference": 5.3, "mean_absolute_difference_as_percent_of_the_mean_size": 4.6, "mean_absolute_difference_in_changes_between_members_as_percent_of_their_mean_size": 13.0}, "LC-ωPBE-D3(BJ) against ωB97M-V": {"on_each_member's_sign": {"agree": 2, "disagree": 0}, "on_each_pair's_order": {"agree": 1, "disagree": 0}, "mean_difference": 10.8, "mean_absolute_difference_as_percent_of_the_mean_size": 9.3, "mean_absolute_difference_in_changes_between_members_as_percent_of_their_mean_size": 22.0}, "CCSD(T) against ωB97M-V": {"on_each_member's_sign": {"agree": 2, "disagree": 0}, "on_each_pair's_order": {"agree": 1, "disagree": 0}, "mean_difference": 8.9, "mean_absolute_difference_as_percent_of_the_mean_size": 7.6, "mean_absolute_difference_in_changes_between_members_as_percent_of_their_mean_size": 1.0}, "ωB97M-V in C-PCM against ωB97M-V": {"on_each_member's_sign": {"agree": 2, "disagree": 0}, "on_each_pair's_order": {"agree": 1, "disagree": 0}, "mean_difference": 5.6, "mean_absolute_difference_as_percent_of_the_mean_size": 4.8, "mean_absolute_difference_in_changes_between_members_as_percent_of_their_mean_size": 9.0}}}, {"quantity": "the free energy of the whole reaction with the neutral reagent, between separate molecules with no explicit water at 25 °C, in kJ/mol", "methods_and_checks": ["Each cluster is a free molecule, whose name gives the bond that breaks after a dash, or as atoms 1 and 2 of its SMILES, and one step's rate isn't a film's etch rate. The functionals' values are def2-TZVPD single points by PySCF 2.15.1, in SMD water unless another continuum is named, on B3LYP-D4's structures, which a learned potential proposed, and with B3LYP-D4's vibrations. Any CCSD(T) is Psi4 1.11's DLPNO, with MP2's correction to the basis limit and ωB97M-V's solvation. The separate reactants are the cluster alone, and the etchant with its waters, each at 1 mol/L but for water, which is pure.", "Against eight measured equilibria, ωB97M-V's net reactions are 28 kJ/mol (109%) too favourable for the four in which HF replaces a borate's OH, and 6 (47%) off on average for the rest."], "members": [{"member": "SiH₂(SiH₃)–SiH₃", "ωB97M-V": -83.7, "PBE0-D3(BJ)": -67.8, "r²SCAN-D4": -74.9, "LC-ωPBE-D3(BJ)": -70.9, "CCSD(T)": -78.4, "ωB97M-V in C-PCM": -81.5}, {"member": "Si(SiH₃)(OH)₂–SiH₃", "ωB97M-V": -124.2, "PBE0-D3(BJ)": -107.9, "r²SCAN-D4": -117.3, "LC-ωPBE-D3(BJ)": -111.2, "CCSD(T)": -119.1, "ωB97M-V in C-PCM": -122.8}], "agreement": {"margin": 4.0, "all methods": {"on_each_member's_sign": {"agree": 2, "disagree": 0}, "on_each_pair's_order": {"agree": 1, "disagree": 0}}, "PBE0-D3(BJ) against ωB97M-V": {"on_each_member's_sign": {"agree": 2, "disagree": 0}, "on_each_pair's_order": {"agree": 1, "disagree": 0}, "mean_difference": 16.1, "mean_absolute_difference_as_percent_of_the_mean_size": 15.5, "mean_absolute_difference_in_changes_between_members_as_percent_of_their_mean_size": 1.0}, "r²SCAN-D4 against ωB97M-V": {"on_each_member's_sign": {"agree": 2, "disagree": 0}, "on_each_pair's_order": {"agree": 1, "disagree": 0}, "mean_difference": 7.85, "mean_absolute_difference_as_percent_of_the_mean_size": 7.6, "mean_absolute_difference_in_changes_between_members_as_percent_of_their_mean_size": 4.7}, "LC-ωPBE-D3(BJ) against ωB97M-V": {"on_each_member's_sign": {"agree": 2, "disagree": 0}, "on_each_pair's_order": {"agree": 1, "disagree": 0}, "mean_difference": 12.9, "mean_absolute_difference_as_percent_of_the_mean_size": 12.4, "mean_absolute_difference_in_changes_between_members_as_percent_of_their_mean_size": 0.5}, "CCSD(T) against ωB97M-V": {"on_each_member's_sign": {"agree": 2, "disagree": 0}, "on_each_pair's_order": {"agree": 1, "disagree": 0}, "mean_difference": 5.2, "mean_absolute_difference_as_percent_of_the_mean_size": 5.0, "mean_absolute_difference_in_changes_between_members_as_percent_of_their_mean_size": 0.5}, "ωB97M-V in C-PCM against ωB97M-V": {"on_each_member's_sign": {"agree": 2, "disagree": 0}, "on_each_pair's_order": {"agree": 1, "disagree": 0}, "mean_difference": 1.8, "mean_absolute_difference_as_percent_of_the_mean_size": 1.7, "mean_absolute_difference_in_changes_between_members_as_percent_of_their_mean_size": 2.0}}}]}